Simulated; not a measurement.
{"subject": "a clean grain boundary", "material": "Al (fcc)", "boundary": "Σ61 (954)[-111] symmetric tilt boundary", "method": "Plane-wave PAW DFT in our DFT code, at 0 K, without vibrations or spin–orbit coupling. The cell is a periodic bicrystal of 154 atoms, with two equivalent boundaries about 14 Å apart. r²SCAN relaxed its atoms (to 0.01 eV/Å, from a shaken start in place of the program's test for saddles) and its third vector, with the other two held at r²SCAN's bulk lattice. The boundary's energy is the bicrystal's excess over the perfect crystal, on the same k-points in the plane. The work of separation is the energy to part one boundary into two faces in the same repeat, so it has no plastic work and no larger reconstruction. The faces are as the cut leaves them, and may keep part of the boundary. r²SCAN relaxed the faces on a coarser mesh, and their energy is on the bicrystal's. The values in PBEsol and RPBE are single points on r²SCAN's structures, scaled evenly to each method's own bulk volume. The bicrystal's mesh has 42 k-points, a Gaussian smearing of 0.15 eV is extrapolated to none, and the smooth cutoff's middle is 450 eV in r²SCAN, 450 eV in PBEsol and 450 eV in RPBE. The search for lower electronic states was on for these energies.", "search": "Potentials only proposed the structures. 1,904 trials, many with annealing, varied the grains' slide and the boundary's number of atoms, in one coincidence cell alone. Most ran on the learned potential NEP89, and the learned potential PET-MAD ranked the best. The first two searches, which were independent, ended on the same energy. r²SCAN relaxed 4 candidates, and this is the lowest that ended soundly, or the simplest within 0.003 J/m² plus 0.7% of it. The cut is the weakest that the potential found among 111 flat and wavy ones, with the two weakest compared in r²SCAN.", "lab_check": "This sort missed its lab check, of clean boundaries in metals. The median of three of our higher-energy boundaries stood for a polycrystal. The energies were measured hot, and ours are at 0 K. Works of separation are unchecked.", "our_tests": "These are of samples from all our crystals. Of 62 boundaries searched again, about three times as long and from other seeds, 4 fell by 3 to 5% in energy and no other by over 1%. In 30, grains 1.7 times as thick changed the energy by 1.3% on average (at most 6.5%), and the excess volume by 0.03 Å (10% of its mean). Relaxing 13 again, with no symmetry and the program's own tolerances and test for saddles, left 12 within 0.5%, while one grain of the other transformed. On six, VASP's r²SCAN was within 3% of our DFT code's in the work of separation, and in the energy within 4%, or 0.003 J/m² for a twin of 0.02.", "geometry": {"relation": "The upper grain is the lower one turned by 180° about the boundary's normal.", "disorientation_deg": 52.7, "lower_grain's_directions": {"x": "[-111]", "y": "[1 -13 14]"}, "r²SCAN_lattice_constants_A": [3.995, 3.995, 3.995], "in_series": ["symmetric tilt about [-111], at 52.7° (the tilt angle, which is 0° on (110))"]}, "boundary_energy_J_m2": {"r²SCAN": 0.625, "PBEsol": 0.53, "RPBE": 0.466}, "work_of_separation_J_m2": {"r²SCAN": 1.54, "PBEsol": 1.71, "RPBE": 1.27}, "agreement": "The methods agree on the sign of the boundary's energy, and span 25% of r²SCAN's value. The methods agree on the sign of the work of separation, and span 29% of r²SCAN's value.", "r²SCAN_plain_faces": {"about": "r²SCAN relaxed the perfect crystal's slab, 14 Å thick or more and in its smallest repeat, at the flat cut on this plane that the potential found weakest. Where the grains' planes differ, it's the mean of their two slabs. The work to those faces is the work of that cleaving less the boundary's energy.", "work_of_cleaving_the_perfect_crystal_J_m2": 2.15, "work_of_separation_to_those_faces_J_m2": 1.53}, "r²SCAN_form": {"about": "A bond joins atoms within 3.41 Å. An atom is disturbed if its nearest shells, of twelve or more atoms, lie, as a root mean square, over a tenth of the shortest bond from their places in either grain. A hole's radius is the distance from its middle to the nearest nucleus. Counts are for one boundary.", "excess_volume_A3_per_A2": 0.41, "repeat_in_coincidence_cells": 1, "repeat's_area_A2": 88.1, "the_boundary's_plane_is": "no mirror or glide plane", "disturbed_atoms_per_nm2": 30.6, "net_bonds_missing_per_nm2": 14.8, "bonds_cut_in_separation_per_nm2": 37.4, "shortest_distances_A": {"bicrystal": {"Al–Al": 2.54}, "bulk": {"Al–Al": 2.82}}, "roomiest_hole's_radius_A": {"bicrystal": 2.32, "bulk": 2.0}}, "r²SCAN_sites": {"about": "The 12 most disturbed of the boundary's unlike sites, and then the bulk's.", "columns": ["element", "height_over_the_boundary_A", "in_each_repeat", "bonds", "shortest_bond_A", "mean_bond_A", "voronoi_volume_A3"], "rows": [["Al", -0.81, 1, 10, 2.54, 2.78, 16.1], ["Al", 0.37, 1, 10, 2.62, 2.76, 16.2], ["Al", -0.87, 1, 11, 2.77, 2.89, 18.0], ["Al", 0.38, 1, 10, 2.71, 2.82, 17.4], ["Al", -0.93, 1, 11, 2.72, 2.92, 18.8], ["Al", 0.36, 1, 11, 2.67, 2.83, 16.6], ["Al", 0.45, 1, 11, 2.74, 2.87, 17.5], ["Al", 1.71, 1, 10, 2.54, 2.79, 16.8], ["Al", -0.84, 1, 11, 2.75, 2.84, 17.1], ["Al", 0.97, 1, 12, 2.81, 2.96, 18.8], ["Al", -0.82, 1, 11, 2.66, 2.81, 16.5], ["Al", 0.6, 1, 12, 2.73, 2.92, 17.9], ["Al", "bulk", null, 12, 2.82, 2.82, 15.9]]}, "r²SCAN_other_forms": [{"repeat_in_coincidence_cells": 1, "boundary_energy_J_m2": 0.626, "excess_volume_A3_per_A2": 0.4}, {"repeat_in_coincidence_cells": 1, "boundary_energy_J_m2": 0.659, "excess_volume_A3_per_A2": 0.41}], "r²SCAN_structure": {"about": "The relaxed bicrystal, in Cartesian Å. One boundary lies at z = 14.34, and the other at about 0.", "cell": [[6.919, 0.0, 0.0], [-2.306, 12.737, 0.0], [0.0, 0.0, 28.67]], "atoms": ["Al 6.65 0.99 0.36", "Al -0.25 3.75 0.37", "Al 4.36 10.90 0.38", "Al 4.51 8.08 0.45", "Al 4.42 5.27 0.60", "Al 4.28 2.41 0.76", "Al 1.99 12.31 0.89", "Al 2.01 9.46 0.97", "Al 2.07 6.69 1.71", "Al 2.09 3.89 1.83", "Al 2.06 1.04 1.88", "Al -0.24 10.95 1.94", "Al -0.21 8.15 2.09", "Al -0.23 5.37 2.47", "Al -0.23 2.47 2.71", "Al 4.37 12.40 2.76", "Al 4.36 9.58 2.86", "Al 4.41 6.79 3.08", "Al 4.41 3.96 3.28", "Al 4.38 1.13 3.41", "Al 2.07 11.05 3.54", "Al 2.09 8.30 3.85", "Al 2.10 5.42 4.12", "Al 2.10 2.58 4.25", "Al -0.23 12.50 4.36", "Al -0.24 9.71 4.51", "Al -0.21 6.92 4.76", "Al -0.21 4.08 4.97", "Al -0.22 1.23 5.14", "Al 4.38 11.15 5.26", "Al 4.39 8.35 5.44", "Al 4.41 5.52 5.65", "Al 4.40 2.69 5.83", "Al 2.08 12.62 5.99", "Al 2.07 9.84 6.17", "Al 2.09 7.01 6.39", "Al 2.09 4.16 6.59", "Al 2.09 1.33 6.76", "Al -0.23 11.27 6.91", "Al -0.23 8.47 7.10", "Al -0.22 5.64 7.30", "Al -0.22 2.81 7.48", "Al 4.38 12.73 7.63", "Al 4.38 9.91 7.79", "Al 4.39 7.09 7.99", "Al 4.40 4.25 8.19", "Al 4.39 1.45 8.40", "Al 2.06 11.39 8.55", "Al 2.07 8.58 8.71", "Al 2.09 5.72 8.90", "Al 2.10 2.88 9.11", "Al 2.08 0.10 9.34", "Al -0.24 10.03 9.50", "Al -0.23 7.21 9.66", "Al -0.22 4.39 9.84", "Al -0.22 1.59 9.99", "Al 4.37 11.51 10.10", "Al 4.39 8.64 10.29", "Al 4.40 5.78 10.51", "Al 4.41 3.01 10.84", "Al 4.37 0.22 10.96", "Al 2.04 10.14 11.06", "Al 2.07 7.32 11.18", "Al 2.11 4.42 11.41", "Al 2.10 1.67 11.78", "Al -0.20 11.61 12.01", "Al -0.22 8.78 12.17", "Al -0.22 5.94 12.23", "Al -0.19 3.17 12.38", "Al 6.69 0.36 12.44", "Al 4.37 10.27 12.47", "Al 4.42 7.30 12.75", "Al 4.47 4.55 13.41", "Al 4.41 1.78 13.46", "Al 2.17 11.70 13.50", "Al 2.21 8.84 13.52", "Al 2.16 5.99 13.53", "Al -2.04 11.75 14.69", "Al 4.86 8.99 14.70", "Al 0.25 1.84 14.71", "Al 0.11 4.65 14.79", "Al 0.20 7.47 14.94", "Al 0.33 10.33 15.10", "Al 2.62 0.42 15.22", "Al 2.61 3.28 15.31", "Al 2.55 6.05 16.04", "Al 2.52 8.85 16.16", "Al 2.55 11.69 16.22", "Al 4.86 1.79 16.28", "Al 4.83 4.59 16.43", "Al 4.84 7.36 16.81", "Al 4.84 10.26 17.04", "Al 0.24 0.34 17.10", "Al 0.25 3.16 17.20", "Al 0.20 5.95 17.41", "Al 0.20 8.78 17.61", "Al 0.23 11.61 17.75", "Al 2.54 1.68 17.88", "Al 2.53 4.44 18.18", "Al 2.51 7.31 18.46", "Al 2.52 10.15 18.59", "Al 4.84 0.24 18.70", "Al 4.85 3.03 18.84", "Al 4.83 5.81 19.10", "Al 4.82 8.66 19.31", "Al 4.83 11.51 19.48", "Al 0.24 1.59 19.60", "Al 0.22 4.39 19.77", "Al 0.21 7.21 19.99", "Al 0.21 10.04 20.16", "Al 2.54 0.11 20.32", "Al 2.54 2.90 20.51", "Al 2.52 5.72 20.72", "Al 2.52 8.58 20.92", "Al 2.52 11.41 21.09", "Al 4.85 1.47 21.25", "Al 4.84 4.27 21.44", "Al 4.83 7.09 21.64", "Al 4.83 9.92 21.82", "Al 0.23 0.00 21.96", "Al 0.23 2.82 22.12", "Al 0.22 5.65 22.32", "Al 0.21 8.49 22.53", "Al 0.22 11.28 22.73", "Al 2.55 1.35 22.88", "Al 2.54 4.16 23.04", "Al 2.53 7.01 23.24", "Al 2.51 9.86 23.45", "Al 2.53 12.64 23.67", "Al 4.85 2.71 23.84", "Al 4.84 5.52 24.00", "Al 4.83 8.35 24.17", "Al 4.83 11.15 24.33", "Al 0.24 1.23 24.43", "Al 0.22 4.10 24.63", "Al 0.22 6.95 24.84", "Al 0.20 9.73 25.17", "Al 0.25 12.52 25.29", "Al 2.57 2.60 25.40", "Al 2.54 5.42 25.51", "Al 2.50 8.32 25.75", "Al 2.51 11.07 26.12", "Al 4.82 1.13 26.34", "Al 4.83 3.96 26.50", "Al 4.83 6.80 26.57", "Al 4.80 9.57 26.72", "Al -2.07 12.38 26.77", "Al 0.24 2.47 26.80", "Al 0.19 5.44 27.09", "Al 0.14 8.19 27.74", "Al 0.21 10.96 27.80", "Al 2.44 1.03 27.83", "Al 2.40 3.90 27.85", "Al 2.45 6.75 27.86"]}, "run_times": ["search for the boundary's low forms, on the learned potential NEP89 (in LAMMPS) and the learned potential PET-MAD, 2 runs: 594 to 948 s each on 16 vCPUs (AMD EPYC).", "r²SCAN relaxation of the bulk, in our DFT code (1 atoms): 8 s on 16 vCPUs (AMD EPYC).", "r²SCAN relaxation of one form of the boundary, with single points of it and of the perfect crystal, in our DFT code, 4 runs (148 to 154 atoms): 120 to 439 s each on 32 vCPUs (AMD EPYC, AMD EPYC 9755, Intel Xeon).", "r²SCAN single points of the bicrystal and the perfect crystal, in our DFT code, 3 runs (150 to 154 atoms): 279 to 844 s each on 32 vCPUs (AMD EPYC 9755, Intel Xeon).", "search for the weakest cut, on the learned potential PET-MAD (154 atoms): 159 s on 16 vCPUs (AMD EPYC).", "r²SCAN relaxation and single point of the cleaved cell, in our DFT code, 2 runs (154 atoms): 229 to 360 s each on 32 vCPUs (AMD EPYC 9755, Intel Xeon).", "PBEsol relaxation of the bulk, in our DFT code (1 atoms): 8 s on 16 vCPUs (AMD EPYC).", "PBEsol single points of the bicrystal and the perfect crystal, in our DFT code (154 atoms): 135 s on 32 vCPUs (Intel Xeon).", "PBEsol single point of the cleaved cell, in our DFT code (154 atoms): 300 s on 32 vCPUs (AMD EPYC).", "RPBE relaxation of the bulk, in our DFT code (1 atoms): 9 s on 16 vCPUs (AMD EPYC).", "RPBE single points of the bicrystal and the perfect crystal, in our DFT code (154 atoms): 236 s on 32 vCPUs (Intel Xeon).", "RPBE single point of the cleaved cell, in our DFT code (154 atoms): 161 s on 32 vCPUs (AMD EPYC).", "search for the perfect crystal's weakest flat cut, on the learned potential PET-MAD (78 atoms): 34 s on 8 vCPUs (AMD EPYC).", "r²SCAN relaxation and single point of the cleaved cell, in our DFT code (78 atoms): 121 s on 16 vCPUs (Intel Xeon)."]}